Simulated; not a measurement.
{"formula": "Zr3Au", "space_group": "Pm-3n", "property": "relaxed structure and ground state", "method": {"name": "vdW-DF3-opt2", "program": "VASP 6.6.1", "in_general": "The crystal is relaxed with density functional theory in VASP, a plane-wave PAW code, using vdW-DF3-opt2, a nonlocal van der Waals functional, with spin. DFT starts from a learned potential's guess (PET-MAD or PET-OMat) where that lies near the starting structure, and from the starting structure too where the guess goes far. A few collinear magnetic orders are tried wherever a moment survives, and the relaxation keeps the starting symmetry unless such an order lowers it. All this is at 0 K, for perfectly ordered crystals, without zero-point energy, spin–orbit coupling or a Hubbard U. VASP gives the energies, forces and stresses, and our own optimiser moves the atoms and the cell, with the stress corrected for the finite cutoff."}, "structure": {"cell": {"a": 5.477}, "sites": [["Zr", "6c", 0.25, 0, 0.5], ["Au", "2a", 0, 0, 0]], "relaxed_in": "vdW-DF3-opt2", "starting_structure": "a measured one from the Crystallography Open Database", "before_relaxation": {"space_group": "Pm-3n", "cell": {"a": 5.486}, "sites": [["Zr", "6c", 0.25, 0, 0.5], ["Au", "2a", 0, 0, 0]]}}, "values": {"volume_Å3_per_atom": 20.54, "density_g_per_cm3": 9.51, "formation_energy_eV_per_atom": -0.383, "band_gap_eV": 0.0, "magnetic_order": "none"}, "measured": ["Measured at an unlisted temperature: a = 5.486 Å (Zeitschrift für Metallkunde 53, 433, 1962; COD 1510331). The relaxed volume is 0.5% smaller."], "notes_on_the_results": {"notes": ["Relaxed Zr₃Au: space group Pm-3n, 8 atoms in the primitive cell, 20.54 Å³ per atom, 9.51 g/cm³", "Neighbours: Zr has 10 Zr (2 at 2.74 and 8 at 3.35 Å) and 4 Au at 3.06 Å. Au has 12 Zr at 3.06 Å [icosahedron].", "Formation energy: −0.383 eV per atom, from hcp Zr (space group P6_3/mmc) and fcc Au (space group Fm-3m).", "Magnetism: no moments. No lower state came from starting with parallel or opposed spins.", "Band gap (vdW-DF3-opt2): none, so it is a metal. The density of states at the Fermi level, averaged over about 0.1 eV, is 1.11 per eV per atom."]}, "run_times": {"this_calculation": ["VASP, vdW-DF3-opt2 single point, 6 runs (8 atoms): from 43 s (32 k-points, spin-polarised, light settings) to 84 s (128 k-points, spin-polarised, light settings) on 16 vCPUs, summing to 6.0 min.", "VASP, vdW-DF3-opt2 single point, 3 runs (16 atoms, spin-polarised, light settings): from 1.9 min (64 k-points) to 3.6 min (4×4×4 k-mesh) on 32 vCPUs (AMD EPYC), summing to 7.5 min.", "The learned potential PET-OMat, finite-difference Hessian to precondition DFT's relaxation (8 atoms): 8 s on 4 vCPUs (AMD EPYC).", "VASP, vdW-DF3-opt2 relaxation (8 atoms, 108 k-points, 4 steps): 2.1 min on 16 vCPUs (AMD EPYC).", "VASP, vdW-DF3-opt2 single point with band energies (8 atoms, 250 k-points, bands at 48 k-points): 89 s on 16 vCPUs (AMD EPYC).", "Together these used 6.6 vCPU-hours."]}}